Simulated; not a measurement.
{"series": "(CH3)2NNH2* → N(CH3)2* + NH2* on Rh(111)", "what_changes": "the layer that covers the face", "about": "These values are gathered from the members' own records, and the series may have further members that aren't given here. A pair of members is compared in the methods that have both. The methods disagree on it if two put it in opposite orders, each by more than any stated margin, and it's otherwise too close to tell if one is within that margin. Signs are counted likewise. A percentage is null where the mean size is within the margin. Agreement between methods doesn't show that they're right.", "quantities": [{"quantity": "the top above the free molecule, in eV", "methods_and_checks": ["Plane-wave PAW DFT. rev-vdW-DF2 made the structures and vibrations, from starts that learned potentials proposed, and r²SCAN+rVV10, optB88-vdW and RPBE are single points on those structures. optB88-vdW is close kin to rev-vdW-DF2, so their agreement shows little. RPBE has no dispersion, so it binds large fragments too weakly, to the slab and to each other. A star marks what is adsorbed. Energies are electronic, with no zero-point energy unless they say so. PET-MAD ran with D3 dispersion. A covered cell keeps its whole layer, and no barrier to getting through that is counted. Against 15 barriers of small molecules on Ru, Rh, Ir and NiAl, derived from measurements (three are those of functionals that match molecular beams, one of them RPBE), the mean absolute error was 0.41 eV (46% of the mean size) in rev-vdW-DF2, 0.50 (55%) in r²SCAN+rVV10, 0.35 (39%) in optB88-vdW and 0.16 (18%) in RPBE. On average rev-vdW-DF2 put the 7 from the gas 0.56 eV (77%) too low, the 5 splittings on the surface 0.29 eV (31%) too low and the 3 recombinations 0.28 eV (22%) too high. In rev-vdW-DF2, 29 differences between them of over 0.2 eV (0.87 on average) were 58% off, and 86% had the right sign. So rev-vdW-DF2 missed our pass mark (0.2 eV and 25%, with differences under 50% off and 85% right in sign). RPBE met it. Trends between faces are barely tested. No measured case had a halogen, a precursor or a large ligand, or was on Mo or a silicide. That check is of clean faces. Among spectators only two values were checked, water's binding among O on Ru and CO's barrier to burning among O on Rh (with 0.44 of a layer, against the measured 0.5), and the mean absolute error was 0.18 eV (20% of the mean size) in rev-vdW-DF2, 0.33 (37%) in r²SCAN+rVV10, 0.18 (21%) in optB88-vdW and 0.27 (30%) in RPBE. These are too few for a pass."], "members": [{"member": "none", "rev-vdW-DF2": -1.32, "r²SCAN+rVV10": -1.5, "optB88-vdW": -1.4, "RPBE": -0.03}, {"member": "hfac*, 2 in the cell, or 1.3 a nm² (hfac is hexafluoroacetylacetonate, C5HO2F6)", "note": "Its own record lists doubts.", "rev-vdW-DF2": -1.58, "r²SCAN+rVV10": -1.76, "optB88-vdW": -1.73, "RPBE": -0.24}, {"member": "(Cp)*, 3 in the cell, or 1.9 a nm² (Cp is cyclopentadienyl, C5H5)", "note": "Its own record lists doubts.", "rev-vdW-DF2": -0.95, "r²SCAN+rVV10": -1.12, "optB88-vdW": -1.05, "RPBE": 0.54}, {"member": "(EtCp)*, 3 in the cell, or 1.9 a nm² (EtCp is ethylcyclopentadienyl, C7H9)", "note": "Its own record lists doubts.", "rev-vdW-DF2": -0.88, "r²SCAN+rVV10": -0.96, "optB88-vdW": -1.0, "RPBE": 0.31}, {"member": "(MeCp)*, 3 in the cell, or 1.9 a nm² (MeCp is methylcyclopentadienyl, C6H7)", "note": "Its own record lists doubts.", "rev-vdW-DF2": -0.9, "r²SCAN+rVV10": -1.06, "optB88-vdW": -1.02, "RPBE": 0.7}, {"member": "acac*, 3 in the cell, or 1.9 a nm² (acac is acetylacetonate, C5H7O2)", "note": "Its own record lists doubts.", "rev-vdW-DF2": -1.17, "r²SCAN+rVV10": -1.34, "optB88-vdW": -1.31, "RPBE": 0.45}, {"member": "Me-amd*, 4 in the cell, or 2.5 a nm² (Me-amd is N,N'-dimethylacetamidinate, C4H9N2)", "note": "Its own record lists doubts.", "rev-vdW-DF2": -0.64, "r²SCAN+rVV10": -0.89, "optB88-vdW": -0.78, "RPBE": 1.5}, {"member": "CH2CHCH2*, 3 in the cell, or 3.0 a nm²", "note": "Its own record lists doubts.", "rev-vdW-DF2": -0.48, "r²SCAN+rVV10": -0.7, "optB88-vdW": -0.57, "RPBE": 1.44}, {"member": "PF3*, 3 in the cell, or 3.0 a nm²", "note": "Its own record lists doubts. ", "rev-vdW-DF2": -1.32, "r²SCAN+rVV10": -1.5, "optB88-vdW": -1.44, "RPBE": 0.4}, {"member": "Cl*, 6 in the cell, or 6.0 a nm²", "note": "Its own record lists doubts. ", "rev-vdW-DF2": -0.75, "r²SCAN+rVV10": -0.87, "optB88-vdW": -0.95, "RPBE": 0.79}, {"member": "N*, 6 in the cell, or 6.0 a nm²", "note": "Its own record lists doubts. ", "rev-vdW-DF2": -1.02, "r²SCAN+rVV10": -1.23, "optB88-vdW": -1.1, "RPBE": 0.46}, {"member": "NH*, 8 in the cell, or 7.9 a nm²", "note": "Its own record lists doubts. ", "rev-vdW-DF2": 0.65, "r²SCAN+rVV10": 0.4, "optB88-vdW": 0.56, "RPBE": 2.45}, {"member": "CO*, 10 in the cell, or 9.9 a nm²", "note": "The saddle's mode hardly changes the reacting N–N distance, so it's mainly another motion, such as a turn, a slide or an approach to the slab. Its own record lists doubts. ", "rev-vdW-DF2": -0.05, "r²SCAN+rVV10": -0.27, "optB88-vdW": -0.09, "RPBE": 2.21}, {"member": "F*, 10 in the cell, or 9.9 a nm²", "note": "Its own record lists doubts.", "rev-vdW-DF2": -1.78, "r²SCAN+rVV10": -1.9, "optB88-vdW": -1.89, "RPBE": -0.12}], "agreement": {"margin": 0.05, "all methods but RPBE": {"on_each_member's_sign": {"agree": 13, "disagree": 0, "too_close_to_tell": 1}, "on_each_pair's_order": {"agree": 84, "disagree": 0, "too_close_to_tell": 7}}, "all methods": {"on_each_member's_sign": {"agree": 3, "disagree": 10, "too_close_to_tell": 1}, "on_each_pair's_order": {"agree": 77, "disagree": 7, "too_close_to_tell": 7}}, "r²SCAN+rVV10 against rev-vdW-DF2": {"on_each_member's_sign": {"agree": 13, "disagree": 0, "too_close_to_tell": 1}, "on_each_pair's_order": {"agree": 87, "disagree": 0, "too_close_to_tell": 4}, "mean_difference": -0.179, "mean_absolute_difference_as_percent_of_the_mean_size": 18.6, "mean_absolute_difference_in_changes_between_members_as_percent_of_their_mean_size": 8.2}, "optB88-vdW against rev-vdW-DF2": {"on_each_member's_sign": {"agree": 13, "disagree": 0, "too_close_to_tell": 1}, "on_each_pair's_order": {"agree": 85, "disagree": 0, "too_close_to_tell": 6}, "mean_difference": -0.113, "mean_absolute_difference_as_percent_of_the_mean_size": 11.7, "mean_absolute_difference_in_changes_between_members_as_percent_of_their_mean_size": 6.3}, "RPBE against rev-vdW-DF2": {"on_each_member's_sign": {"agree": 3, "disagree": 9, "too_close_to_tell": 2}, "on_each_pair's_order": {"agree": 80, "disagree": 6, "too_close_to_tell": 5}, "mean_difference": 1.65, "mean_absolute_difference_as_percent_of_the_mean_size": 170.9, "mean_absolute_difference_in_changes_between_members_as_percent_of_their_mean_size": 50.9}}}]}